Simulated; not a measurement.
{"formula": "CaCu4In", "space_group": "F-43m", "property": "surface energy and work function", "of": {"face": "(1 1 0)", "termination": "half a plane of Cu, with CaCu2In at 1.26 Å beneath it as cut"}, "method": {"name": "r²SCAN on a slab", "program": "dft", "known_error": "In our r²SCAN tests, work functions were 0.2 eV too low on average and up to 0.7 (37 faces of 16 crystals), and five elements' mean surface energies within 21% of measurement; compounds' are untested."}, "notes": ["The surface stress is rough: in our test on one face of a metal, it went from 0.8 to 1.9 N/m with the mesh and the thickness.", "The cut leaves half of one plane on each side, and a face that ends in a whole plane can have very different values.", "The cut breaks 21.9 Ca–Cu (2.98 Å), 16.4 Cu–Cu (2.56 Å), 16.4 Cu–In (2.98 Å) and 5.5 Ca–In (3.11 Å) bonds per nm², for the two new faces together.", "The slab is bare and stoichiometric. A learned potential (PET-OMat) chose its cut and starting positions, from which r²SCAN relaxed it. A reconstruction may have been missed, and no other thickness was tried."], "values": {"surface_energy_J_per_m2": 1.25, "work_function_eV": 3.72, "tensile_surface_stress_averaged_over_directions_N_per_m": 0.7, "outer_atoms_move_out_from_slab_middle_A": {"Cu": -0.31}}, "structure": {"cell": {"a": 7.186}, "sites": [["Ca", "4a", 0, 0, 0], ["Cu", "16e", 0.6243, 0.6243, 0.6243], ["In", "4c", 0.25, 0.25, 0.25]], "relaxed_in": "r²SCAN", "starting_structure": "a calculated one from the Materials Project", "slab": {"atoms": 30, "thickness_A": 12.7, "surface_cell": {"a": 5.08, "b": 7.19, "gamma": 90.0}}}, "ground_state": {"method": "r²SCAN", "program": "dft", "energy_above_hull_meV_per_atom": 22, "magnetic_order": "none"}, "notes_on_the_results": {"notes": ["Another cut of this face gives 1.27 J/m², as the mean of its two sides."]}, "run_times": {"this_property": ["The learned potential PET-OMat, first guess at the structure, which DFT may not use (6 atoms): 8 s on 4 vCPUs (AMD EPYC).", "The learned potential PET-OMat, screening and relaxations of candidate slabs, 3 runs (at most 112 atoms): from 32 s (1 face) to 1.9 min (7 faces) on 16 vCPUs (Intel Xeon), summing to 3.1 min.", "r²SCAN relaxation in a fixed cell, 5 runs (cell with vacuum): from 23 s (24 atoms, 64 k-points, 4 steps) to 66 s (30 atoms, 48 k-points, 4 steps) on 16 vCPUs (AMD EPYC), summing to 4.1 min.", "r²SCAN single point, 6 runs: from 22 s (24 atoms, 121 k-points, cell with vacuum) to 61 s (30 atoms, 88 k-points, cell with vacuum) on 16 vCPUs (AMD EPYC), summing to 4.6 min.", "r²SCAN single point, 3 runs (6 atoms): from 57 s (1,936 k-points) to 1.8 min (2,288 k-points) on 4 vCPUs (AMD EPYC), summing to 3.8 min.", "Together these used 3.4 vCPU-hours.", "These runs were for 5 cuts of its faces together."]}}